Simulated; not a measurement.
{"formula": "C17H17N3O4", "space_group": "P1", "property": "refractive index and optical absorption", "method": {"name": "r²SCAN+rVV10 by independent particles, moved to HSE06's gap, without excitons, local fields, phonons or spin–orbit coupling", "program": "dft", "known_error": "In our tests on three crystals of molecules or rare-gas atoms the refractive index was 6 to 9% too high, partly because their relaxed cells are denser than the measured ones."}, "notes": ["Local fields, which are strong in a molecule or a molecular ion, would lower the index most along its bonds, and can halve the birefringence, though they hardly changed a carbonate's.", "The onsets rest on HSE06's gap, which is too narrow in such crystals, and leave out excitons, which lower a real edge and so take back much of that error, or reverse it. In our two tests, that gap lay 0.3 and 0.4 eV above the measured edge of absorption.", "The remaining notes are on the crystal's structure and ground state.", "In a crystal of molecules, the gap in r²SCAN+rVV10 was typically 35 to 45% narrower than by G₀W₀ in our tests."], "values": {"refractive_index_at_long_wavelengths": 1.81, "electronic_permittivity": 3.28, "refractive_index_at_589_nm": 1.87, "refractive_index_at_589_nm_by_polarisation": {"at 8° from b": 1.55, "at 38° from a": 1.94, "at 55° from a": 2.08}, "birefringence_at_long_wavelengths": 0.465, "birefringence_at_589_nm": 0.538, "abbe_number": 18, "onset_of_direct_absorption_at_1_per_μm_eV": 3.85, "onset_above_band_gap_eV": 0.08, "onset_of_direct_absorption_at_10_per_μm_eV": 3.9, "direct_absorption_at_589_nm_per_μm": 0, "efficiency_of_an_ideal_solar_cell_0.5_μm_thick_by_direct_absorption_percent": 0.2}, "structure": {"cell": {"a": 6.607, "b": 7.234, "c": 8.837, "alpha": 113.17, "beta": 102.7, "gamma": 102.11}, "sites": [["C", "1a", 0, 0, 0], ["C", "1a", -0.0035, 0.6128, 0.21], ["C", "1a", 0.1625, 0.3839, 0.6761], ["C", "1a", 0.1888, 0.2319, 0.3684], ["C", "1a", 0.214, 0.6157, 0.8046], ["C", "1a", 0.2231, 0.0994, 0.0756], ["C", "1a", 0.2229, 0.6624, 0.261], ["C", "1a", 0.2929, 0.3561, 0.553], ["C", "1a", 0.2975, 0.8071, 0.4392], ["C", "1a", 0.322, 0.2191, 0.2591], ["C", "1a", 0.5166, 0.4609, 0.6213], ["C", "1a", 0.5235, 0.9276, 0.5612], ["C", "1a", 0.5499, 0.3304, 0.3353], ["C", "1a", 0.6453, 0.4498, 0.513], ["C", "1a", 0.817, 0.4702, 0.0414], ["C", "1a", 0.8681, 0.0124, 0.1065], ["C", "1a", 0.9599, 0.1222, 0.2855], ["H", "1a", -0.0129, 0.3133, 0.6033], ["H", "1a", 0.102, 0.6298, 0.8791], ["H", "1a", 0.1029, 0.2796, 0.8533], ["H", "1a", 0.1691, 0.1044, 0.6933], ["H", "1a", 0.1992, 0.7101, 0.7348], ["H", "1a", 0.3293, 0.0899, -0.0032], ["H", "1a", 0.3206, 0.6031, 0.1823], ["H", "1a", 0.3673, 0.3256, 0.8602], ["H", "1a", 0.3815, 0.6817, 0.8965], ["H", "1a", 0.596, 0.5548, 0.7617], ["H", "1a", 0.6461, 0.322, 0.2498], ["H", "1a", 0.681, 0.1619, 0.7968], ["H", "1a", 0.6918, 0.9331, 0.0469], ["H", "1a", 0.8194, 0.5398, 0.5706], ["H", "1a", 0.8026, 0.7394, 0.3634], ["H", "1a", 0.8531, 0.1218, 0.3623], ["H", "1a", 0.9242, 0.9124, 0.8588], ["O", "1a", 0.5313, 0.0396, 0.7221], ["O", "1a", 0.6266, 0.4738, 0.0339], ["O", "1a", 0.6861, 0.9275, 0.5155], ["O", "1a", 0.871, 0.3526, 0.9173], ["N", "1a", 0.1284, 0.8436, 0.4942], ["N", "1a", 0.2042, 0.2638, 0.7784], ["N", "1a", 0.9507, 0.7256, 0.3543]], "relaxed_in": "r²SCAN+rVV10", "starting_structure": "a measured one from the Crystallography Open Database"}, "ground_state": {"method": "r²SCAN+rVV10", "program": "dft", "energy_above_hull_meV_per_atom": 166, "magnetic_order": "none"}, "notes_on_the_results": {"notes": ["Every transition is moved up by 0.69 eV, which makes the least direct gap 3.85 eV, as in HSE06. The band gap in HSE06 is 3.77 eV, and without phonons nothing is absorbed between the two.", "The transition across r²SCAN+rVV10's least direct gap, at Γ, is weak: its Kane energy 2|p|²/m is 0.75 eV, as a mean over polarisations. The first transition at that point whose mean Kane energy is 1 eV or more lies 0.89 eV higher. But absorption is strong just above that gap, so the transition across the least direct gap doesn't describe the edge.", "Some polarisation reaches 1 per μm at 3.85 eV, and each has done so by 4.53 eV. But they don't all reach it at once until 4.99 eV.", "Up to 11 eV, the mean ε₂, smoothed by 0.1 eV, has 5 peaks, of which the lowest in energy and the most prominent are 1.5 at 4.1 eV, 6.1 at 5.0 eV, 5.1 at 5.8 eV and 1.4 at 7.6 eV."]}, "run_times": {"this_property": ["HSE06 single point with band energies (41 atoms, 18 k-points, bands at 6 k-points): 16 s on 16 vCPUs (AMD EPYC).", "r²SCAN+rVV10 single point with independent-particle optics (41 atoms, 48 k-points, 154 bands, k·p interpolation between the k-points): 31 s on 16 vCPUs (AMD EPYC).", "r²SCAN+rVV10 single point with independent-particle optics (41 atoms, 48 k-points, 1 k-point for the optics, 56 empty bands): 27 s on 16 vCPUs (AMD EPYC).", "Together these used 20 vCPU-minutes."]}}